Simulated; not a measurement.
{"film": "amorphous In–Ga oxide (In:Ga = 3:1)", "defect": "an oxygen vacancy", "method": "Plane-wave PAW DFT in VASP 6.6.1, with the potentials In_d, Ga_d_GW, Zn, O and H, at 450 eV, in a periodic amorphous cell of about 72 metal atoms, made self-consistent at the one k-point (¼, ¼, ¼). Each run begins with a rough one in PBEsol, which in a charged cell gives a BRMIX warning, as it starts from neutral atoms. Every run is a single point at a structure that r²SCAN relaxed in our DFT code, in a cell that a learned potential had quenched. A defect's structure is a minimum from a search about one site. It needn't be the lowest there, nor its charge the stable one. The cell has one defect for about 100 O, and a uniform background cancels any charge. Its O are matched to the perfect film's by the least movement, which also names any vacant site, and a distance from the defect is from the nearest of that site and its H. The O K edge is the absorption of X-rays by one O's 1s electron, in the dipole approximation, as the mean of three polarisations. The cell is made self-consistent, without spin, with a whole 1s electron or half of one taken from that O and from the cell, in the meta-GGA r²SCAN or LAK. With that density held, the empty levels are found at four special k-points. A line's energy is its level, plus the cost in total energy of the whole hole in the same functional, plus one constant for each method, which puts crystalline ZnO's highest peak at 537.6 eV, the median of seven published spectra, which span 1.1 eV. Lines are Gaussians, 1 eV wide at half height, and there are no vibrations or excitations of a second electron. Everything is for 528 to 548 eV. The edge is where the cross-section first reaches 0.25 Mb, the mean energy is weighted by it, and a peak is a maximum that stands out by 3% of the highest. An initial-state shift is the depth of r²SCAN's 1s level with no hole, less the mean in the perfect cell. For that, the levels of the half of the atoms that lie furthest from the defect are aligned with the perfect cell's. The O is the hydroxyl's, or at a vacancy the one within 4 Å whose level the vacancy changes most, up or down. It's compared with the O at the same site of the perfect film. A film's spectrum would be the mean over all its O. The initial-state shifts aren't corrected for the charged defect's periodic images or background. In, Ga and Zn count as bonded to O within 2.65, 2.35 and 2.5 Å, and to H within 2.45, 2.2 and 2.25, and H to O within 1.3.", "film's_making": "The film is modelled by 8 cubic, periodic and stoichiometric cells of 180 atoms, with no surface and no hydrogen of their own. A learned potential cooled each from a melt, at 10 K/ps from 1,900 to 700 K, at no pressure. r²SCAN relaxed the cells to zero pressure, though a cube keeps a shear stress of about 1 GPa, and aged them: it put a vacancy (neutral, and +2) or a proton at each O, or a hydride beside each metal atom, relaxed, undid that and relaxed again, and kept any form that was over 0.04 eV lower with no O–O or metal–metal bond. A wider search can still find lower ones. A sputtered or ALD film isn't made so, and its structure may differ.", "known_errors": "At three sites in r²SCAN with a whole hole, a 3×3×3 mesh in place of the four k-points changed the cross-section by 1% on average, and moved the edge and peaks by at most 0.1 eV, though a faint peak can come or go. No larger cell was tried, and no second code has repeated a spectrum.", "lab_check": "Six measured peaks of crystalline β-Ga₂O₃, In₂O₃ and Mg(OH)₂ were compared with our nearest ones. On the scale that we had fixed beforehand, from the highest peaks of ZnO and MgO, r²SCAN's with a whole hole were 1.0 eV off on average, or 30% of the peaks' spacing, which misses our bar of 15%. That matched different peaks of MgO, so after seeing the spectra we set the scale here on ZnO alone. On it the miss is 0.5 eV (15%) with a whole hole in either functional, which is no fresh test. Half a hole does as well on the oxides, but gives no separate first peak in the hydroxide. The heights weren't checked, and we found no measured spectrum of a film like these or of a defect.", "series": "O K edges: oxygen vacancies in amorphous In–Ga oxide (In:Ga = 3:1)", "cell": {"name": "cell 8, site 176", "atoms_with_no_defect": "In54 Ga18 O108", "side_Å": 13.25, "film's_density_g/cm³": 6.51}, "charge": "+2", "metals_about_the_vacant_site_in_the_perfect_film": "In4", "atoms_within_4_Å_of_the_defect_or_described_below,_by_their_numbers_in_this_cell,_xyz_in_Å": "the vacant site: 0.00 0.00 0.00; O 146: -2.37 -0.51 0.41; O 133: 1.64 -1.74 -0.73; In 14: -1.17 -2.00 0.96; In 6: 1.79 1.74 0.85; In 32: -1.76 1.15 1.65; In 8: 1.39 -0.47 -2.33; O 151: -0.25 0.93 -2.68; O 118: 0.59 2.77 -0.50; O 173: 0.28 1.68 2.33; O 174: 2.79 0.49 -0.62; Ga 66: -0.88 2.28 -1.56; O 141: -2.12 1.99 -0.21; O 138: -0.93 -0.74 2.68; O 172: 2.37 -0.12 1.84; Ga 59: 3.15 -1.20 0.38; In 27: 0.96 -0.28 3.32; O 73: -1.11 -3.19 -0.98; O 158: 0.23 -3.53 1.20; O 147: 0.02 -1.71 -3.51; In 53: 1.04 -3.69 -0.86", "O": "atom 141", "is": "the most changed O within 4 Å", "neighbours_(and_how_many_O_each_metal_has)": "Ga at 1.86 Å (4 O), In at 2.07 Å (6 O), In at 2.09 Å (6 O)", "from_the_defect_Å": 2.92, "in_the_perfect_film": "Ga at 1.90 Å (4 O), In at 2.08 Å (7 O), In at 2.16 Å (6 O), In at 2.39 Å (6 O)", "moved_from_there_Å": 0.39, "initial-state_shift_in_r²SCAN_eV": -0.25, "of_which_the_change_from_the_perfect_film_eV": -0.63, "absorption_in_the_perfect_film": {"cross-section_in_Mb_at_every_0.5_eV_from_528_eV": {"r²SCAN, whole hole": "0.00 0.00 0.00 0.00 0.00 0.00 0.01 0.05 0.12 0.26 0.51 0.85 1.20 1.26 1.08 0.81 0.58 0.66 0.85 0.83 0.78 0.74 0.73 0.76 0.73 0.59 0.48 0.43 0.38 0.32 0.27 0.25 0.26 0.26 0.23 0.23 0.23 0.23 0.26 0.31 0.37", "r²SCAN, half a hole": "0.00 0.00 0.00 0.00 0.00 0.01 0.04 0.08 0.15 0.27 0.46 0.81 1.15 1.16 1.05 0.87 0.68 0.81 0.95 1.03 1.05 0.98 0.96 0.99 0.91 0.76 0.66 0.59 0.49 0.40 0.34 0.34 0.34 0.30 0.28 0.27 0.26 0.28 0.30 0.35 0.39", "LAK, whole hole": "0.00 0.00 0.00 0.00 0.00 0.00 0.02 0.05 0.13 0.26 0.50 0.82 1.16 1.25 1.09 0.83 0.60 0.65 0.82 0.78 0.72 0.69 0.68 0.69 0.69 0.58 0.47 0.43 0.38 0.32 0.27 0.25 0.26 0.25 0.23 0.22 0.23 0.23 0.26 0.32 0.37"}, "peaks_in_eV_(and_Mb)": {"r²SCAN, whole hole": "534.3 (1.28), 537.1 (0.87)", "r²SCAN, half a hole": "534.2 (1.19), 537.8 (1.06)", "LAK, whole hole": "534.4 (1.26), 537.1 (0.83)"}, "edge_eV": {"r²SCAN, whole hole": 532.46, "r²SCAN, half a hole": 532.43, "LAK, whole hole": 532.46}, "mean_energy_eV": {"r²SCAN, whole hole": 538.26, "r²SCAN, half a hole": 538.55, "LAK, whole hole": 538.25}}, "absorption_with_the_defect": {"cross-section_in_Mb_at_every_0.5_eV_from_528_eV": {"r²SCAN, whole hole": "0.00 0.00 0.00 0.00 0.00 0.02 0.06 0.14 0.27 0.43 0.61 0.88 0.97 0.91 0.87 0.76 0.70 0.71 0.66 0.60 0.59 0.65 0.73 0.74 0.66 0.54 0.47 0.42 0.40 0.36 0.32 0.32 0.35 0.38 0.39 0.37 0.38 0.39 0.43 0.45 0.44", "r²SCAN, half a hole": "0.00 0.00 0.00 0.00 0.02 0.05 0.11 0.19 0.28 0.37 0.57 0.83 0.91 0.90 0.86 0.80 0.85 0.90 0.82 0.74 0.74 0.80 0.87 0.89 0.81 0.71 0.62 0.56 0.51 0.42 0.37 0.38 0.42 0.44 0.43 0.44 0.45 0.46 0.47 0.46 0.49", "LAK, whole hole": "0.00 0.00 0.00 0.00 0.01 0.02 0.07 0.15 0.29 0.42 0.60 0.86 0.96 0.94 0.90 0.77 0.69 0.67 0.60 0.55 0.55 0.61 0.67 0.68 0.62 0.52 0.46 0.43 0.39 0.35 0.32 0.32 0.35 0.37 0.38 0.37 0.37 0.40 0.44 0.44 0.42"}, "peaks_in_eV_(and_Mb)": {"r²SCAN, whole hole": "533.9 (0.97), 539.3 (0.75)", "r²SCAN, half a hole": "534.0 (0.91), 536.4 (0.90), 539.3 (0.90)", "LAK, whole hole": "533.9 (0.96), 539.3 (0.68)"}, "edge_eV": {"r²SCAN, whole hole": 531.92, "r²SCAN, half a hole": 531.83, "LAK, whole hole": 531.87}, "mean_energy_eV": {"r²SCAN, whole hole": 538.76, "r²SCAN, half a hole": 538.95, "LAK, whole hole": 538.74}}, "change_from_the_perfect_film_eV": {"edge": {"r²SCAN, whole hole": -0.54, "r²SCAN, half a hole": -0.59, "LAK, whole hole": -0.59}, "mean energy": {"r²SCAN, whole hole": 0.5, "r²SCAN, half a hole": 0.41, "LAK, whole hole": 0.49}}, "run_times": ["r²SCAN ground state, with core levels and field gradients, in VASP, 2 runs (179 to 180 atoms): 496 to 770 s each on 16 vCPUs (AMD EPYC).", "r²SCAN single point with a core hole, and its absorption at that density, in VASP, 2 runs (179 to 180 atoms): 2,473 to 2,831 s each on 16 vCPUs (AMD EPYC, Intel Xeon).", "r²SCAN single point with half a core hole, and its absorption at that density, in VASP, 2 runs (179 to 180 atoms): 2,467 to 3,226 s each on 16 vCPUs (AMD EPYC, Intel Xeon).", "LAK single point with a core hole, and its absorption at that density, in VASP, 2 runs (179 to 180 atoms): 2,527 to 2,737 s each on 16 vCPUs (AMD EPYC, Intel Xeon).", "LAK ground state, with core levels and field gradients, in VASP, 2 runs (179 to 180 atoms): 901 to 1,109 s each on 16 vCPUs (AMD EPYC)."]}